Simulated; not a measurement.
{"formula": "Cs2CuNbSe4", "space_group": "Fddd", "property": "relaxed structure and ground state", "method": {"name": "r²SCAN", "program": "ABINIT 10.8.3", "in_general": "The crystal is relaxed with density functional theory in ABINIT, a plane-wave PAW code, using r²SCAN, a meta-GGA functional, with spin. DFT starts from a learned potential's guess (PET-MAD or PET-OMat) where that lies near the starting structure, and from the starting structure too where the guess goes far. A few collinear magnetic orders are tried wherever a moment survives, and the relaxation keeps the starting symmetry unless such an order lowers it. All this is at 0 K, for perfectly ordered crystals, without zero-point energy, spin–orbit coupling, a Hubbard U or long-range dispersion forces. ABINIT's PAW files are the JTH set, which was made with PBE."}, "structure": {"origin_choice": 2, "cell": {"a": 5.801, "b": 14.768, "c": 25.819}, "sites": [["Cs", "16g", 0.125, 0.125, 0.4469], ["Cu", "8a", 0.125, 0.125, 0.125], ["Nb", "8b", 0.125, 0.125, 0.625], ["Se", "32h", 0.1209, 0.2813, 0.9282]], "relaxed_in": "r²SCAN", "starting_structure": "a measured one from the Crystallography Open Database", "before_relaxation": {"space_group": "Fddd", "origin_choice": 2, "cell": {"a": 5.804, "b": 14.486, "c": 25.418}, "sites": [["Cs", "16g", 0.125, 0.125, 0.4469], ["Cu", "8a", 0.125, 0.125, 0.125], ["Nb", "8b", 0.125, 0.125, 0.625], ["Se", "32h", 0.1181, 0.2796, 0.9292]]}}, "values": {"volume_Å3_per_atom": 34.56, "density_g_per_cm3": 4.43, "formation_energy_eV_per_atom": -1.174, "band_gap_eV": 1.88, "least_direct_gap_eV": 2.23, "magnetic_order": "none"}, "measured": ["Measured at 293 K: a = 5.804 Å, b = 14.486 Å and c = 25.418 Å (Rumpf et al., European Journal of Solid State and Inorganic Chemistry 34, 1187, 1997; COD 4030903). The relaxed volume is 3.5% larger. In the measured cell, the relaxed fractional coordinates put every atom within 0.04 Å of its measured place."], "notes_on_the_results": {"notes": ["Relaxed Cs₂CuNbSe₄: space group Fddd, 16 atoms in the primitive cell, 34.56 Å³ per atom, 4.43 g/cm³", "Neighbours: Cs has 8 Se at 3.72 to 3.97 Å. Cu has 4 Se at 2.44 Å and 2 Nb at 2.90 Å [CuSe₄ tetrahedron]. Nb has 4 Se at 2.42 Å and 2 Cu at 2.90 Å [NbSe₄ tetrahedron]. Se has 1 Nb at 2.42 Å, 1 Cu at 2.44 Å (Nb–Se–Cu 73°) and 4 Cs at 3.72 to 3.97 Å.", "Formation energy: −1.174 eV per atom, from bcc Cs (space group Im-3m), fcc Cu (space group Fm-3m), bcc Nb (space group Im-3m) and trigonal Se (space group P3_121).", "Magnetism: no moments survive from a start with parallel spins.", "Band gap (r²SCAN): 1.88 eV, indirect, from a point near k = (0.52, 0.13, 0.93) to Γ. The least direct gap is 2.23 eV, at a point near k = (0.48, 0.02, 0.04). Here k is in the reciprocal axes of the conventional cell."]}, "run_times": {"this_calculation": ["ABINIT, r²SCAN single point, 2 runs (16 atoms): 8.8 min (40 k-points) and 12 min (15 k-points, spin-polarised, light settings) on 16 vCPUs (AMD EPYC).", "The learned potential PET-OMat, finite-difference Hessian to precondition DFT's relaxation (16 atoms): 9 s on 4 vCPUs (AMD EPYC).", "ABINIT, r²SCAN relaxation (16 atoms, 15 k-points, 3 steps): 13 min on 16 vCPUs (AMD EPYC).", "ABINIT, r²SCAN single point with band energies (16 atoms, 20 k-points, bands at 131 k-points): 20 min on 16 vCPUs (AMD EPYC).", "Together these used 14 vCPU-hours."]}}